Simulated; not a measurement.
{"formula": "Li3BiZn2O6", "space_group": "C2/m", "property": "Bader charges", "method": {"name": "r²SCAN, with Bader's analysis of the density", "program": "our DFT code", "known_error": "In our tests on over 100 crystals, our DFT code's and VASP's mean charges of an element differed by 0.01 e in the median, and by about 0.3 e at most, in perchlorates, where our DFT code's match a calculation with all the electrons."}, "notes": ["A Bader charge is not an oxidation state: in a salt it's usually smaller, and in an alloy it also counts how the atoms share the space.", "Our own script averages the atoms' charges, and gives any maximum of the density on a bond between two like atoms of a non-metal or metalloid to those atoms.", "The values leave out spin–orbit coupling.", "The remaining notes are on the crystal's structure and ground state.", "The gap of an oxide of Zn, Cd, In or tetravalent Sn in r²SCAN is often half the real one."], "values": {"mean_charges_e": {"Li": 0.91, "Bi": 2.54, "Zn": 1.32, "O": -1.32}, "mean_basin_volumes_Å3": {"Li": 3.1, "Bi": 11.9, "Zn": 8.7, "O": 13.6}}, "structure": {"cell": {"a": 5.317, "b": 9.213, "c": 5.226, "beta": 109.61}, "sites": [["Li", "2a", 0, 0, 0], ["Li", "4g", 0, 0.3213, 0], ["Bi", "2d", 0, 0.5, 0.5], ["Zn", "4h", 0, 0.1662, 0.5], ["O", "4i", 0.2487, 0, 0.7348], ["O", "8j", 0.2425, 0.3354, 0.7395]], "relaxed_in": "r²SCAN", "starting_structure": "a calculated one, made by putting other elements into a structure from the Materials Project or the Crystallography Open Database and relaxing it with the learned potential PET-OMat"}, "ground_state": {"method": "r²SCAN", "program": "our DFT code", "energy_above_hull_meV_per_atom": 18, "magnetic_order": "none"}, "run_times": {"this_property": ["Our DFT code, r²SCAN single point with Bader charges (12 atoms, 288 k-points): 15 s on 4 vCPUs (AMD EPYC)."]}}